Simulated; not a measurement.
{"formula": "SrMoAsO6", "space_group": "P312", "property": "surface energy and band edges", "of": {"face": "(2 -1 -1 2)", "termination": "O, with O at 0.37 Å, O at 1.07 Å and SrMoAs at 1.51 Å beneath it as cut"}, "method": {"name": "r²SCAN+U (U = 2.7 eV on Mo) on a slab, with HSE06 for the band edges that are marked so", "program": "dft", "known_error": "Magnets with a gap are untested, and on ten faces of other crystals ionisation energies were on average 0.8 eV too low in r²SCAN and 0.4 eV off in HSE06, and up to 1.7 and 1.1 too low. No slab in those tests had a U."}, "notes": ["The slab was started in the crystal's magnetic order, and no other was tried at the face.", "The moments are sizes, for each element's outermost atoms, however deep those lie. Each is within a sphere whose radius is about 0.4 of its atom's shortest bond, so a change in that bond at the face changes the value by that alone.", "The cut isn't flat, but goes round some atoms.", "The cut breaks 9.2 Sr–O (2.56 Å) and 6.1 As–O (1.84 Å) bonds per nm², for the two new faces together.", "The slab is bare and stoichiometric. A learned potential (PET-OMat) chose its cut and starting positions, from which r²SCAN+U relaxed it, with its middle held. A reconstruction may have been missed.", "The remaining notes are on the crystal's structure and ground state.", "The gap in r²SCAN+U may be too narrow, but a U on Mo or W can also open a gap in a crystal that is really a metal.", "r²SCAN+U can choose the wrong magnetic order, or give one to a crystal that really has none.", "A U can give moments to a compound with one d electron that really has none, as it does the metal SrVO₃, and VO₂, whose ions really pair."], "caution": "Some of these results are doubtful; see the notes after them.", "values": {"surface_energy_J_per_m2": 0.45, "ionisation_energy_eV": 5.82, "electron_affinity_eV": 4.09, "ionisation_energy_hse06_eV": 5.92, "electron_affinity_hse06_eV": 3.86, "gap_at_face_eV": 1.73, "tensile_surface_stress_averaged_over_directions_N_per_m": 0.6, "outer_atoms_move_out_from_slab_middle_A": {"O": -0.03}, "moment_within_spheres_of_topmost_atoms_μB": {"Mo": 0.0}, "their_moment_within_spheres_in_the_crystal_μB": {"Mo": 0.55}}, "structure": {"cell": {"a": 5.12, "c": 5.314}, "sites": [["Sr", "1a", 0, 0, 0], ["Mo", "1d", "1/3", "2/3", 0.5], ["As", "1f", "2/3", "1/3", 0.5], ["O", "6l", 0.4003, 0.0184, 0.3007]], "relaxed_in": "r²SCAN+U (U = 2.7 eV on Mo)", "starting_structure": "a calculated one from the Alexandria database", "slab": {"atoms": 162, "thickness_A": 16.6, "surface_cell": {"a": 8.87, "b": 14.76, "gamma": 90.0}}}, "ground_state": {"method": "r²SCAN+U", "program": "dft", "energy_above_hull_meV_per_atom": 72, "magnetic_order": "antiferromagnetic"}, "notes_on_the_results": {"notes": ["In HSE06 the crystal and the slab may have their open shells in different states, so its band edges are less sure.", "In the slab's middle, the orbitals that have a U started from the crystal's own filling. Near its faces they went on from a thinner slab's, which had started from that too. The free atoms were slightly shaken. Some or all of the outer Mo ions ended in another filling than the crystal's. The outer ions' other fillings weren't searched, and one may lie lower."]}, "run_times": {"this_property": ["The learned potential PET-OMat, first guess at the structure, which DFT may not use (18 atoms): 11 s on 4 vCPUs (AMD EPYC).", "The learned potential PET-OMat, screening and relaxations of candidate slabs, 5 runs: from 10 s (at most 96 atoms) to 6.4 min (at most 96 atoms, 9 faces) on 16 vCPUs (AMD EPYC), summing to 22 min.", "r²SCAN+U single point, 9 runs (spin-polarised): from 11 s (18 atoms, 84 k-points) to 4.7 min (162 atoms, 6 k-points, cell with vacuum) on 16 vCPUs, summing to 15 min.", "r²SCAN+U single point, 2 runs (18 atoms, spin-polarised): 77 s (54 k-points) and 92 s (60 k-points) on 4 vCPUs (Intel Xeon).", "r²SCAN+U relaxation in a fixed cell, 8 runs (spin-polarised): from 26 s (18 atoms, 54 k-points, 6 steps) to 21 min (162 atoms, 4 k-points, cell with vacuum, 8 steps) on 16 vCPUs, summing to 38 min.", "r²SCAN+U single point with band energies, 2 runs (spin-polarised, cell with vacuum): 2.7 min (90 atoms, 9 k-points, bands at 20 k-points) and 31 min (162 atoms, 6 k-points, bands at 17 k-points) on 16 vCPUs.", "r²SCAN+U single point with band energies (18 atoms, 32 k-points, bands at 1 k-point, spin-polarised): 43 s on 4 vCPUs (Intel Xeon).", "HSE06 single point with band energies, 2 runs (18 atoms, 32 k-points, bands at 1 k-point, spin-polarised): 42 to 54 s each on 16 vCPUs (AMD EPYC).", "PBEsol+U single point, 2 runs (18 atoms, 12 k-points, spin-polarised): 8 s each on 4 vCPUs (AMD EPYC).", "PBEsol+U search for the lowest filling of the orbitals (18 atoms, 12 k-points, spin-polarised, light settings): 40 s on 4 vCPUs (AMD EPYC).", "HSE06 single point (54 atoms, 4 k-points, spin-polarised, cell with vacuum): 34 min on 16 vCPUs (AMD EPYC).", "HSE06 single point (108 atoms, 2 k-points, spin-polarised, cell with vacuum): 1.8 h on 32 vCPUs (Intel Xeon).", "Together these used 98 vCPU-hours.", "These runs were for 3 cuts of its faces together."]}}